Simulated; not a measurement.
{"material": "amorphous B₆₃H₁₈N₁₂C₇ at 1.759 g/cm³", "family": "covalent amorphous films", "design": {"base": "B", "second": "H", "second_percent": 18, "third": "N", "third_percent": 12, "fourth": "C", "fourth_percent": 7, "packing": 69}, "nominal_atomic_percent": {"B": 63.0, "C": 7.0, "H": 18.0, "N": 12.0}, "method": "One cell of this glass, which learned potentials quenched from the melt and DFT then relaxed. One cell's values scatter about the glass's. Springs hindered gas molecules from forming while it was hot, and where there is Si they also hinder any O from bonding to C or H. The density is an input. So fast a quench leaves far more dangling bonds than a real film has, and the composition may really crystallise or unmix. VASP then calculated the cells in r²SCAN+rVV10 at one k-point, without spin. A cell counts as relaxed if no force is over 0.15 eV/Å. A learned potential proposes how the ions follow a strain or a field, and directions in which it slides are pinned. That can leave one cell's modulus a fifth too high. The moduli are Voigt's averages, an upper bound. Neighbours are counted within 0.4 Å of the sum of their covalent radii but not across four-membered rings, and their means are over the atoms other than hydrogen. The mean bond length averages each kind of bond's median, and leaves out bonds to hydrogen. The formation energy is from the elements' crystals and molecules, whose runs had their own cutoff and k-meshes, with no correction. The electrons' responses are plain r²SCAN's. The spectrum is of independent electrons on a finer mesh, with the empty bands raised by HSE06's shift. The index is at 633 nm, from ε∞ in a finite field, with that spectrum's dispersion. A defect's absorption can pull a cell's index below √ε∞.", "check_against_measurements": {"summary": "Against measurements on deposited films, at their measured densities, this method's mean error, and its root-mean-square error in a change, were: Young's modulus 15% high and 31% (9 cases, and 4 with no value); index 31% high and 76% (10 cases, and 7 with no value); dielectric constant κ 4% low and 23% (13 cases, and 1 with no value). Over amorphous materials of all sorts, they were 1% high and 2% for 50 bond lengths, and 1% high and 13% for 53 coordination numbers. The index did no better than predicting no change. No formation energy or thermal conductivity was compared.", "properties": {"Young's modulus": {"bar": "missed, with an error in a change of 31%, against a bar of 22% and 143% for predicting no change", "least_change_taken_as_resolved": "37%"}, "dielectric constant κ": {"bar": "missed, with an error in a change of 23%, against a bar of 15% and 40% for predicting no change", "least_change_taken_as_resolved": "27%"}, "mean bond length": {"bar": "missed, with an error in a change of 2.7% among films, against a bar of 2% and 22% for predicting no change", "least_change_taken_as_resolved": "4%"}, "mean coordination number": {"bar": "missed, with an error in a change of 13% (15% among films), against a bar of 10% and 69% for predicting no change", "least_change_taken_as_resolved": "17%"}}, "failed": {"refractive index": "an error in a change of 76%, against a bar of 3.5% and 18% for predicting no change"}}, "atoms_in_the_cell": {"B": 73, "C": 8, "H": 21, "N": 14}, "density_g_per_cm3": 1.759, "youngs_modulus_gpa": 153.011, "mean_coordination": 5.0, "mean_bond_length_angstrom": 1.714, "formation_energy_ev_per_atom": -0.175, "pressure_gpa": -0.404, "bulk_modulus_gpa": 95.216, "shear_modulus_gpa": 62.09, "hse06_gap_between_levels_at_gamma_ev": 0.697, "failures": ["It gave no response to a field. Its ε∞ was very uneven or far too large, as a level in the gap can make it, and is left out."], "structure_from_the_learned_potential": {"cubic_cell_side_angstrom": 10.134, "positions_angstrom": {"B": [[6.653, 6.882, 4.407], [1.332, 2.648, 5.06], [0.195, 7.272, 9.283], [9.719, 3.462, 2.301], [0.226, 1.166, 4.922], [7.076, 6.247, 8.322], [8.982, 7.966, 0.006], [3.113, 2.497, 5.006], [3.45, 2.887, 2.02], [3.418, 1.778, 3.429], [2.606, 1.091, 6.172], [7.001, 0.349, 7.955], [9.454, 9.464, 7.817], [3.889, 3.831, 5.972], [6.968, 7.916, 6.68], [2.916, 0.162, 2.765], [1.488, 1.331, 0.444], [6.135, 2.714, 8.765], [1.796, 3.729, 8.321], [9.015, 0.578, 1.865], [0.971, 3.624, 6.615], [3.46, 1.368, 7.933], [2.175, 1.635, 2.048], [1.001, 9.747, 8.307], [6.924, 5.649, 2.288], [8.515, 9.354, 9.295], [7.287, 4.513, 0.091], [4.939, 2.195, 2.672], [8.584, 1.273, 7.63], [5.793, 0.083, 5.679], [3.086, 1.977, 0.532], [7.277, 8.183, 2.402], [6.815, 9.449, 3.867], [5.726, 4.52, 4.256], [1.057, 9.828, 10.121], [8.935, 2.334, 1.2], [7.295, 2.481, 3.531], [1.547, 8.375, 9.213], [8.567, 2.602, 9.725], [0.492, 8.253, 0.604], [5.555, 0.817, 1.644], [9.757, 0.807, 3.45], [4.366, 0.706, 0.256], [2.634, 4.482, 6.983], [2.745, 0.299, 1.006], [1.774, 0.969, 7.742], [2.266, 4.094, 5.291], [0.08, 2.549, 3.736], [0.496, 8.164, 7.76], [0.707, 2.379, 8.107], [7.936, 3.352, 2.192], [4.607, 0.424, 3.185], [8.944, 7.934, 8.356], [9.126, 1.299, 6.04], [3.786, 3.214, 7.768], [4.191, 9.658, 1.625], [7.521, 1.569, 1.976], [4.939, 2.207, 4.599], [5.674, 5.772, 6.352], [9.453, 9.589, 0.612], [0.297, 1.836, 2.075], [7.931, 0.698, 3.426], [8.708, 3.521, 3.781], [8.228, 10.121, 6.69], [5.016, 4.991, 8.691], [7.109, 9.974, 2.078], [9.796, 0.384, 9.201], [0.829, 1.756, 6.449], [4.064, 2.059, 6.44], [8.698, 1.902, 4.504], [4.773, 2.297, 0.964], [7.831, 6.875, 0.418], [2.207, 2.186, 9.013]], "C": [[5.474, 1.583, 5.871], [4.634, 0.865, 8.843], [9.46, 1.883, 8.728], [4.353, 8.097, 1.478], [1.174, 4.895, 9.057], [5.319, 9.663, 4.302], [2.016, 5.329, 4.329], [6.78, 9.475, 6.668]], "H": [[4.785, 7.618, 2.356], [2.705, 5.66, 7.174], [2.286, 9.49, 3.365], [4.357, 5.525, 9.534], [8.635, 4.495, 4.452], [0.877, 7.624, 6.774], [3.292, 4.058, 2.126], [2.719, 0.048, 5.626], [2.874, 6.005, 4.314], [3.373, 7.641, 1.335], [5.412, 3.126, 0.488], [4.96, 7.819, 0.617], [6.287, 2.191, 6.274], [7.313, 9.698, 9.185], [10.131, 4.304, 6.526], [1.805, 5.035, 3.304], [4.853, 8.679, 4.343], [2.661, 7.964, 9.212], [0.116, 4.431, 1.86], [0.914, 7.732, 1.586], [1.157, 5.909, 4.672]], "N": [[7.449, 5.806, 9.651], [5.077, 4.692, 5.534], [5.802, 3.026, 3.7], [5.961, 1.254, 8.511], [7.214, 4.454, 1.526], [5.84, 5.738, 7.785], [7.227, 6.932, 1.685], [0.58, 5.848, 9.33], [7.267, 8.05, 3.805], [4.994, 3.567, 8.491], [7.807, 7.271, 7.671], [7.331, 3.28, 9.378], [6.292, 6.93, 5.771], [6.421, 5.634, 3.644]]}}, "structure_relaxed_by_dft": {"cubic_cell_side_angstrom": 10.134, "positions_angstrom": {"B": [[6.654, 6.886, 4.408], [1.327, 2.618, 5.082], [0.243, 7.256, 9.278], [9.701, 3.461, 2.341], [0.239, 1.133, 4.926], [7.052, 6.273, 8.339], [9.053, 7.906, 0.064], [3.096, 2.497, 4.968], [3.394, 2.907, 1.998], [3.347, 1.776, 3.389], [2.608, 1.088, 6.173], [6.957, 0.471, 7.764], [9.432, 9.484, 7.914], [3.903, 3.821, 5.935], [6.992, 7.917, 6.672], [2.877, 0.16, 2.709], [1.429, 1.355, 0.392], [6.176, 2.718, 8.725], [1.847, 3.696, 8.325], [9.025, 0.557, 1.898], [1.003, 3.62, 6.627], [3.487, 1.341, 7.898], [2.119, 1.637, 2.02], [0.998, 9.755, 8.333], [6.897, 5.662, 2.281], [8.523, 9.318, 9.426], [7.264, 4.517, 0.098], [4.891, 2.23, 2.642], [8.632, 1.256, 7.638], [5.796, 0.059, 5.623], [3.042, 2.029, 0.488], [7.283, 8.171, 2.407], [6.79, 9.421, 3.875], [5.707, 4.547, 4.246], [1.112, 9.798, 0.018], [8.94, 2.333, 1.231], [7.262, 2.478, 3.556], [1.59, 8.375, 9.2], [8.563, 2.595, 9.773], [0.569, 8.209, 0.639], [5.527, 0.863, 1.614], [9.73, 0.793, 3.483], [4.347, 0.754, 0.192], [2.65, 4.46, 6.977], [2.695, 0.303, 0.949], [1.77, 0.962, 7.75], [2.241, 4.098, 5.278], [0.073, 2.527, 3.764], [0.492, 8.192, 7.772], [0.707, 2.366, 8.167], [7.939, 3.378, 2.212], [4.569, 0.418, 3.152], [8.94, 7.931, 8.41], [9.198, 1.274, 6.064], [3.875, 3.217, 7.66], [4.19, 9.688, 1.572], [7.481, 1.559, 2.001], [4.888, 2.212, 4.583], [5.68, 5.772, 6.365], [9.509, 9.527, 0.689], [0.271, 1.831, 2.093], [7.897, 0.705, 3.474], [8.692, 3.513, 3.817], [8.288, 10.112, 6.732], [5.074, 4.967, 8.717], [7.175, 9.968, 2.093], [9.816, 0.389, 9.301], [0.8, 1.733, 6.478], [4.087, 2.046, 6.381], [8.678, 1.889, 4.556], [4.722, 2.341, 0.936], [7.849, 6.861, 0.438], [2.202, 2.164, 9.042]], "C": [[5.485, 1.552, 5.795], [4.626, 0.827, 8.776], [9.444, 1.869, 8.779], [4.335, 8.125, 1.42], [1.221, 4.874, 9.041], [5.268, 9.641, 4.258], [1.986, 5.347, 4.334], [6.821, 9.482, 6.583]], "H": [[4.767, 7.651, 2.305], [2.739, 5.642, 7.144], [2.245, 9.483, 3.304], [4.521, 5.438, 9.676], [8.608, 4.491, 4.487], [0.859, 7.676, 6.764], [3.223, 4.076, 2.117], [2.683, 0.046, 5.604], [2.839, 6.037, 4.349], [3.345, 7.678, 1.292], [5.34, 3.211, 0.494], [4.935, 7.835, 0.554], [6.293, 2.194, 6.166], [7.368, 9.644, 9.428], [0.023, 4.299, 6.547], [1.789, 5.084, 3.294], [4.825, 8.64, 4.304], [2.714, 7.988, 9.176], [0.124, 4.426, 1.92], [1.07, 7.679, 1.58], [1.114, 5.906, 4.692]], "N": [[7.417, 5.813, 9.66], [5.079, 4.699, 5.527], [5.75, 3.051, 3.689], [6.002, 1.248, 8.482], [7.217, 4.461, 1.543], [5.812, 5.772, 7.797], [7.179, 6.945, 1.677], [0.632, 5.839, 9.304], [7.291, 8.055, 3.817], [5.036, 3.557, 8.438], [7.805, 7.293, 7.693], [7.336, 3.283, 9.404], [6.312, 6.931, 5.776], [6.395, 5.652, 3.636]]}}, "run_times": ["melt and quenches on learned NEPs in LAMMPS, and an anneal on PET-MAD-S 1.6, 6 runs (112 to 116 atoms): 3,487 to 6,749 s each on 4 vCPUs (AMD EPYC, Intel Xeon).", "r²SCAN+rVV10 relaxation in VASP, 5 runs (112 to 116 atoms): 681 to 1,850 s each on 16 vCPUs (AMD EPYC).", "r²SCAN response to a field in VASP, 3 runs (112 to 116 atoms): 1,116 to 2,007 s each on 16 vCPUs (AMD EPYC, Intel Xeon).", "r²SCAN+rVV10 force constants in VASP, 3 runs (112 to 116 atoms): 587 to 889 s each on 16 vCPUs (AMD EPYC, Intel Xeon).", "r²SCAN+rVV10 elastic constants in VASP, 4 runs (112 to 116 atoms): 803 to 1,708 s each on 16 vCPUs (AMD EPYC, Intel Xeon).", "HSE06 levels in VASP, 3 runs (112 to 116 atoms): 67 to 84 s each on 16 vCPUs (AMD EPYC).", "r²SCAN optical spectrum in VASP, 3 runs (112 to 116 atoms): 347 to 467 s each on 16 vCPUs (AMD EPYC).", "r²SCAN response to a field in VASP (again, by damped steps, as the Born charges had missed their sum rule) (112 atoms): 3,229 s on 16 vCPUs (Intel Xeon)."]}